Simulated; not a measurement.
{"formula": "ZnMn3(P2O7)2", "space_group": "P2_1/c", "property": "effective masses", "method": {"name": "r²SCAN+U without spin–orbit coupling or phonons, as the bare bands' conductivity masses, averaged over each edge's carriers at 300 K", "program": "The DFT code and BoltzTraP2 26.3.1"}, "notes": ["A carrier's mass is the harmonic mean over directions.", "The distance to the next band is the least at one k-point, among the states within 0.1 eV of the edge.", "A density-of-states mass is that of one band with both spins which would hold as many carriers.", "The moments are held in their order, which a real crystal may have lost at 300 K. Another order, even of nearly the same energy, can halve or double a heavy mass.", "Values are capped at 50 mₑ. A heavier mass is only rough, and the interpolation's noise can make it far too light.", "These masses can depend strongly on the U, and with the same U two codes differed by a quarter in one of our tests. Real carriers in such a crystal may hop as small polarons, which are left out.", "Coordinates of k are in the reciprocal axes of the conventional cell.", "The remaining notes are on the crystal's structure and ground state.", "In our tests on oxides of divalent Mn or Ni, the gap in r²SCAN with a U was mostly too narrow, by up to 1.8 eV.", "r²SCAN+U can choose the wrong magnetic order, or give one to a crystal that really has none."], "caution": "Some of these results are doubtful; see the notes after them.", "values": {"electron_mass_mₑ": 0.55, "electron_masses_by_direction_mₑ": {"along b": 0.52, "at 11° from a": 0.54, "at 11° from the normal to the ab plane": 0.6}, "electron_density_of_states_mass_mₑ": 0.35, "effective_density_of_conduction_states_at_300_K_per_cm3": 5.2e+18, "conduction_bottom_at": "Γ", "distance_to_the_next_conduction_band_of_its_spin_eV": 0.84, "distance_to_the_conduction_bottom_of_the_other_spin_eV": 0.09, "hole_mass_mₑ": 42, "hole_masses_by_direction_mₑ": {"at 17° from [101]": 32, "along b": 41, "along [10−1]": "over 50"}, "hole_density_of_states_mass_mₑ": 17, "effective_density_of_valence_states_at_300_K_per_cm3": 1.8e+21, "valence_top_at": "zone-boundary point k = (0.5, 0, 0)", "distance_to_the_next_valence_band_of_its_spin_eV": 0.0, "distance_to_the_valence_top_of_the_other_spin_eV": 0.27}, "structure": {"cell": {"a": 7.498, "b": 7.337, "c": 9.896, "beta": 114.27}, "sites": [["Zn", "2a", 0, 0, 0], ["Mn", "2b", 0.5, 0, 0], ["Mn", "4e", 0.3099, 0.1196, 0.4748], ["P", "4e", 0.0925, 0.1036, 0.6946], ["P", "4e", 0.3521, 0.706, 0.1808], ["O", "4e", 0.114, 0.5666, 0.8272], ["O", "4e", 0.1245, 0.2518, 0.5988], ["O", "4e", 0.1607, 0.5836, 0.1453], ["O", "4e", 0.2259, 0.1272, 0.8602], ["O", "4e", 0.277, 0.6156, 0.5978], ["O", "4e", 0.4706, 0.601, 0.1132], ["O", "4e", 0.4572, 0.7172, 0.3483]], "relaxed_in": "r²SCAN+U (U = 1.7 eV on Mn)", "starting_structure": "a calculated one from the Materials Project"}, "ground_state": {"method": "r²SCAN+U", "program": "dft", "energy_above_hull_meV_per_atom": 60, "magnetic_order": "ferrimagnetic", "kind_of_order_is_decided_in_this_method": false}, "notes_on_the_results": {"notes": ["Holes, whose edge lies at the zone-boundary point k = (0.5, 0, 0): 32.5 mₑ at 17° from [101], 40.8 along b and 60 along [10−1], with a harmonic mean of 41.6. Their density-of-states mass, that of one band with both spins which would hold as many carriers as all their valleys do, is 17.0 mₑ. At the edge's own wavevector, the next band of its spin lies 0.01 eV lower. Among the states within 0.1 eV of the edge, that vertical distance falls to zero. The other spin's edge lies about 0.27 eV lower.", "A check of the slopes at some points suggests that the interpolation makes the holes about 11% too heavy.", "The remaining notes are on the crystal's structure and ground state.", "The magnetic order is undecided, since the lowest states are too close to rank with confidence."], "on_the_method": {"known_error": "We have no test on magnets or on bands as narrow as its holes', whose masses depend strongly on the functional and the U, and whose real carriers often hop as small polarons."}}, "run_times": {"this_property": ["r²SCAN+U single point with band energies, 8 runs (44 atoms, 100 k-points, spin-polarised): from 40 s (bands at 1 k-point) to 5.8 min (bands at 160 k-points) on 16 vCPUs, summing to 19 min.", "BoltzTraP2, band interpolation and Boltzmann transport (44 atoms, 9 bands, 261 irreducible k-points): 5 s on 4 vCPUs (AMD EPYC).", "Together these used 5.0 vCPU-hours."]}}